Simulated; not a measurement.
{"subject": "Segregation of Mg in place of Ru to the Σ3 (112)[1-10] symmetric tilt boundary of RuAl (CsCl type)", "series": ["Guests in place of Ru at the Σ3 (112)[1-10] symmetric tilt boundary of RuAl (CsCl type), in which the guest changes", "Mg in place of Ru at the grain boundaries of RuAl (CsCl type), in which the boundary changes"], "method": "Plane-wave PAW r²SCAN, at a cutoff of 450 eV, with no spin–orbit coupling, zero-point energy or entropy. The periodic cell has 176 sites and one guest for every 0.87 nm² of the boundary, 9.9 Å from its images. Its size is fixed, and its second boundary, whose atoms are held, is 13.5 Å away. The learned potential PET-MAD proposed forms at the boundary from 30 starts. r²SCAN relaxed 3 of those forms, mostly the likeliest to be lowest. The perfect crystal, in a cell of 128 sites, was searched likewise. Throughout, the perfect crystal included, the guest replaces one Ru atom. It may prefer another sort of site, which isn't compared here. A guest beside a vacancy wasn't tried, and a large one may lie lower there. Relaxations ran to 0.015 eV/Å, looser than the program's default, on 4 k-points with a Gaussian smearing of 0.25 eV. Each energy is a single point on 24 k-points, at a smearing of 0.15 eV, with a search for lower electronic states, extrapolated to no smearing. In those the program solves a few k-points and interpolates to the rest, which isn't its default, and the search's trials take a coarser mesh. The other cells' meshes are about as dense. The other methods are such single points on r²SCAN's lowest structures, scaled to their own volume of RuAl: PBEsol (360 eV, lengths × 0.9975) and RPBE (360 eV, lengths × 1.0131). Neighbours are an element's atoms up to 1.25 times as far as its nearest. A segregation energy is a form's energy less that of the guest's lowest form in the perfect crystal, so a negative one means that the boundary binds it. Whether the guest would dissolve or precipitate isn't tested.", "known_errors": "In our tests on 6 cases in conducting compounds, twice the area moved the lowest segregation energy by 0.03 eV on average (3% of the mean size, and at most 0.05 eV), and the change in the work of separation by 0.02 eV on average (2% of the mean size, and at most 0.03 eV). Harder searches on other potentials found a form over 0.05 eV lower, in the bulk or at the boundary, in 1 of 20 random cases, and on the faces in 1 of 20. The wider cells were of NiAl, RuAl and TiN, the searches were in those, ZrN and TaN, and neither had a silicide or an antisite.", "lab_check": "Too few measurements could be compared to pass or fail our segregation energies in conducting compounds. Against the only one, a loosely measured free energy in NiAl, r²SCAN bound the guest too strongly, by 438% of the measured size.", "clean_boundary": {"method": "r²SCAN", "crystal": "CsCl type", "sigma": 3, "disorientation_deg": 60.0, "energy_J_m2": 0.633, "excess_volume_A": 0.14, "work_of_separation_J_m2": 4.86, "roomiest_hole_radius_A": 1.87, "roomiest_hole_radius_in_the_bulk_A": 1.67, "repeat_in_coincidence_cells": 1, "found_by": "A search of 1,492 trials on interatomic potentials, ranked by the learned PET-MAD, varied the grains' slide, the boundary's number of atoms and its repeat, at the crystal's composition. r²SCAN relaxed the lowest candidates, and this is the lowest of those that ended soundly, or the simplest that ties with it."}, "doubts": ["Some of these results are doubtful; see the notes after them."], "in_the_perfect_crystal": [{"form": "in place of Ru", "r²SCAN": {"site_without_the_guest": {"neighbours": "8 Al at a mean 2.58 Å and 6 Ru at a mean 2.98 Å", "Voronoi_volume_A3": 13.3}, "guest_to_neighbours_A": {"Al": [2.74, 2.74, 2.74, 2.74, 2.74, 2.74, 2.74, 2.74], "Ru": [2.91, 2.91, 2.91, 2.91, 2.91, 2.91]}, "guest_Voronoi_volume_A3": 14.7, "largest_move_of_the_host_A": 0.16, "guest_Bader_charge_e": 1.57}}], "at_the_boundary": [{"form": "in place of Ru, 1.3 Å from the plane", "such_places_per_nm2": 9.18, "r²SCAN": {"site_without_the_guest": {"neighbours": "6 Ru at a mean 2.89 Å and 7 Al at a mean 2.62 Å", "Voronoi_volume_A3": 13.6}, "guest_to_neighbours_A": {"Ru": [2.59, 2.85, 2.85, 2.89, 2.94, 2.94], "Al": [2.65, 2.75, 2.75, 2.76, 2.78, 2.79, 2.79]}, "guest_Voronoi_volume_A3": 14.8, "largest_move_of_the_host_A": 0.2, "guest_Bader_charge_e": 1.57, "segregation_energy_eV": -0.42}}, {"form": "in place of Ru, on the plane (the roomiest site)", "such_places_per_nm2": 4.59, "r²SCAN": {"site_without_the_guest": {"neighbours": "8 Al at a mean 2.64 Å and 6 Ru at a mean 2.98 Å", "Voronoi_volume_A3": 14.0}, "guest_to_neighbours_A": {"Al": [2.67, 2.73, 2.75, 2.75, 2.82, 2.82, 2.82, 2.83], "Ru": [2.9, 2.9, 2.9, 2.9, 2.99, 3.0]}, "guest_Voronoi_volume_A3": 15.2, "largest_move_of_the_host_A": 0.14, "guest_Bader_charge_e": 1.57, "segregation_energy_eV": -0.33}}, {"form": "in place of Ru, 2.5 Å from the plane (the tightest site)", "such_places_per_nm2": 9.18, "r²SCAN": {"site_without_the_guest": {"neighbours": "8 Al at a mean 2.58 Å and 6 Ru at a mean 3.01 Å", "Voronoi_volume_A3": 13.3}, "guest_to_neighbours_A": {"Al": [2.71, 2.71, 2.71, 2.71, 2.75, 2.75, 2.76, 2.77], "Ru": [2.88, 2.88, 2.91, 2.96, 2.96, 2.98]}, "guest_Voronoi_volume_A3": 14.7, "largest_move_of_the_host_A": 0.19, "guest_Bader_charge_e": 1.58, "segregation_energy_eV": 0.24}}], "lowest_form": {"segregation_energy_eV": {"r²SCAN": -0.42, "PBEsol": -0.48, "RPBE": -0.43}, "agreement": "The methods agree on the sign. In r²SCAN, PBEsol and RPBE the boundary binds the guest. They span 0.06 eV, or 12% of the largest."}, "cohesion": {"method": "The cell is parted at the weakest cut that was found for the clean boundary (others may be as weak) by 13 Å of vacuum, with a dipole correction, and relaxed. The change in the work of separation is the guest's energy on the faces less that in its lowest form at the boundary (Rice and Wang's measure), so a positive one strengthens it and a negative one embrittles it. This is ideal brittle parting, with no plasticity, and it matters only as far as the guest gathers there. r²SCAN relaxed 2 of the potential's forms on the faces.", "lab_check": "Too few measurements could be compared to pass or fail our changes to cohesion in conducting compounds. r²SCAN had the right sign for 0 of 2 guests that mechanical tests find to strengthen NiAl's boundaries, or for 2 of 2 with the guest left where the cut finds it. No other compound was checked.", "doubts": ["Some of these results are doubtful; see the notes after them."], "with_the_guest_in_its_lowest_form_on_or_just_under_either_face": {"form": "1.4 Å beyond the outermost plane of a face that ends in Al and Ru, with one Ru site left empty on the other face", "r²SCAN": {"site_without_the_guest": {"neighbours": "5 Al at a mean 2.57 Å and 3 Ru at a mean 2.85 Å"}, "guest_to_neighbours_A": {"Ru": [2.63, 2.63, 2.71], "Al": [2.96, 3.31, 3.31]}, "largest_move_of_the_host_A": 0.32, "guest_Bader_charge_e": 1.31, "change_in_work_function_eV": -0.45, "segregation_energy_eV": -2.29}, "change_in_work_of_separation_eV_per_guest": {"r²SCAN": -1.87, "PBEsol": -2.18, "RPBE": -1.71}, "at_this_coverage": {"r²SCAN": {"J_m2": -0.34, "percent_of_the_clean_work": -7.1}}, "agreement": "The methods agree on the sign. In r²SCAN, PBEsol and RPBE it lowers the work of separation of the boundary. They span 0.47 eV, or 22% of the largest."}, "with_the_guest_left_where_that_cut_finds_it": "the same form", "notes_on_the_results": {"doubts": ["In r²SCAN, on the faces, the cell without the guest is magnetic, which may be an artefact."]}}, "structure": {"about": "The lowest form at the boundary, relaxed in r²SCAN, in Å, from the guest outwards. The boundary is normal to z.", "cell": [[8.437, 5.167, 0.0], [-8.437, 5.167, 0.0], [0.0, 0.0, 27.069]], "atoms": "Mg 0.00 0.00 0.00; Ru 0.00 -0.21 2.58; Al 0.00 2.65 -0.10; Al -2.24 0.86 -1.36; Al 2.24 0.86 -1.36; Al 0.00 -2.75 -0.10; Al 2.17 -1.12 1.34; Al -2.17 -1.11 1.34; Al 0.00 -1.01 -2.61; Ru 2.11 1.49 1.20; Ru -2.11 1.49 1.20; Ru 0.00 1.58 -2.42; Ru 2.07 -1.73 -1.18; Ru -2.07 -1.73 -1.18; Al 0.00 2.35 2.60; Al 0.00 -2.78 2.63; Ru -2.13 3.39 -1.22; Ru 2.13 3.39 -1.22; Ru 4.23 -0.04 0.00; Ru -4.23 -0.04 0.00; Ru 2.11 -0.09 -3.70; Ru -2.12 -0.09 -3.70; Ru 0.00 -3.55 -2.49; Al 2.11 0.70 3.74; Al -2.11 0.70 3.74; Ru 2.11 -3.66 1.25; Ru -2.11 -3.65 1.25; Ru 2.13 -1.89 3.74; Ru -2.13 -1.89 3.74; Al 0.00 4.19 -2.50; Al -2.10 2.49 -3.68; Al 2.10 2.49 -3.68; Al 4.25 2.52 -0.13; Al -4.25 2.52 -0.13; Ru 4.24 -0.16 2.53; Ru -4.24 -0.16 2.53; Al 0.00 0.74 -4.91; Al -4.22 -0.94 -2.50; Al 4.22 -0.94 -2.50; Al -2.08 -2.66 -3.69; Al 2.08 -2.66 -3.69; Al 0.00 -1.07 4.99; Ru 0.00 5.11 -0.01; Ru 0.00 1.53 4.99; Ru -4.27 1.65 -2.53; Ru 4.27 1.65 -2.52; Ru 0.00 -1.85 -4.97; Ru 2.10 3.30 3.70; Ru -2.10 3.30 3.70; Al 4.20 2.39 2.60; Al -4.20 2.39 2.60; Ru 0.00 4.99 2.52; Ru 0.00 3.32 -4.93; Ru 0.00 -3.65 5.00; Al 0.00 4.10 5.00; Al -6.33 0.81 -1.28; Al 6.33 0.81 -1.28; Ru 2.11 -0.17 6.18; Ru -2.11 -0.17 6.18; Al 6.32 -1.09 1.24; Al -6.32 -1.09 1.24; Al 4.22 0.73 -4.94; Al -4.22 0.73 -4.94; Al 2.12 -0.96 -6.13; Al -2.12 -0.96 -6.13; Al 0.00 -4.43 -4.93; Al -4.23 -1.07 5.00; Al 4.23 -1.07 5.00; Ru 2.11 1.62 -6.12; Ru -2.11 1.62 -6.12; Ru 4.21 1.52 4.99; Ru -4.21 1.52 4.99; Ru 4.22 -1.85 -4.92; Ru -4.22 -1.85 -4.93; Al 2.11 2.42 6.17; Al -2.11 2.42 6.17; Al 2.11 -2.75 6.18; Al -2.11 -2.75 6.18; Ru 6.33 -0.10 -3.69; Ru -6.33 -0.10 -3.69; Ru 0.00 -0.13 -7.36; Ru 2.11 -3.55 -6.13; Ru -2.11 -3.55 -6.13; Al 6.34 0.71 3.76; Al -6.34 0.71 3.76; Al 0.00 0.67 7.42; Ru 0.00 -1.91 7.42; Al 0.00 2.45 -7.37; Al 0.00 -2.73 -7.39; Ru 0.00 3.25 7.41; Ru 4.22 -0.13 -7.37; Ru -4.22 -0.13 -7.37; Al 4.22 0.67 7.42; Al -4.22 0.67 7.42; Al 0.00 -4.50 7.43; Ru 4.22 -1.91 7.42; Ru -4.22 -1.91 7.42; Al 2.11 0.74 -8.55; Al -2.11 0.74 -8.55; Al 4.22 2.44 -7.37; Al -4.22 2.45 -7.37; Ru 6.33 -0.18 6.18; Ru -6.33 -0.18 6.18; Al 6.33 -0.96 -6.12; Al -6.33 -0.96 -6.12; Ru 0.00 5.03 -7.36; Al 2.11 -1.02 8.61; Al -2.11 -1.02 8.61; Ru 2.11 -1.85 -8.56; Ru -2.11 -1.85 -8.56; Ru 2.11 1.56 8.61; Ru -2.11 1.56 8.61; Ru 2.11 3.32 -8.55; Ru -2.11 3.32 -8.55; Ru 2.11 -3.60 8.62; Ru -2.11 -3.60 8.62; Al 0.00 -1.04 -9.77; Ru 0.00 -0.17 9.85; Ru 0.00 1.54 -9.83; Al 0.00 2.40 9.86; Al 0.00 -2.76 9.86; Ru 0.00 -3.63 -9.84; Al 0.00 4.13 -9.77; Al 6.33 0.74 -8.55; Al -6.33 0.74 -8.55; Al 4.22 -1.04 -9.78; Al -4.22 -1.04 -9.78; Ru 4.22 -0.17 9.85; Ru -4.22 -0.17 9.85; Al 6.33 -1.02 8.61; Al -6.33 -1.02 8.61; Ru 4.22 1.54 -9.83; Ru -4.22 1.54 -9.83; Al 4.22 2.40 9.86; Al -4.22 2.40 9.86; Ru 0.00 4.99 9.85; Ru 2.11 -0.18 -11.03; Ru -2.11 -0.18 -11.03; Al 2.11 0.71 11.04; Al -2.11 0.71 11.04; Al 2.11 2.42 -10.93; Al -2.11 2.42 -10.93; Ru 2.11 -1.88 11.04; Ru -2.11 -1.88 11.05; Al 2.11 -2.74 -10.93; Al -2.11 -2.74 -10.93; Ru 2.11 3.29 11.04; Ru -2.11 3.29 11.04; Al 0.00 -1.06 12.27; Al 0.00 0.80 -12.29; Ru 0.00 -1.80 -12.29; Ru 0.00 1.52 12.33; Ru 6.33 -0.18 -11.03; Ru -6.33 -0.18 -11.03; Ru 0.00 3.37 -12.29; Al 6.32 0.71 11.04; Al -6.33 0.71 11.04; Ru 0.00 -3.65 12.33; Al 0.00 4.11 12.27; Al 4.22 -1.06 12.26; Al -4.22 -1.06 12.27; Al 4.22 0.80 -12.29; Al -4.22 0.80 -12.29; Al 0.00 -4.36 -12.29; Ru 4.22 -1.80 -12.29; Ru -4.22 -1.80 -12.29; Ru 4.22 1.52 12.33; Ru -4.22 1.52 12.33; Ru 2.11 -0.18 13.52; Ru -2.11 -0.18 13.52; Al 2.11 2.42 13.42; Al -2.11 2.42 13.42; Al 2.11 -2.74 13.42; Al -2.11 -2.74 13.42; Ru 6.33 -0.18 13.52; Ru -6.33 -0.18 13.52"}, "notes_on_the_results": {"doubts": ["In r²SCAN, at the boundary, the cell without the guest is magnetic, which may be an artefact."]}, "run_times": ["relaxations with the learned potential PET-MAD, which propose the guest's sites, 3 runs (128 to 176 atoms): 41 to 201 s each on 16 vCPUs (AMD EPYC, Intel Xeon).", "r²SCAN relaxation, 7 runs (128 to 176 atoms): 93 to 352 s each on 8 vCPUs (AMD EPYC).", "r²SCAN single point, with a search for lower electronic states, in the DFT code (128 atoms): 162 s on 16 vCPUs (AMD EPYC).", "r²SCAN single point, with a search for lower electronic states, in the DFT code, 6 runs (128 to 176 atoms): 30 to 115 s each on one H200.", "PBEsol stresses of the perfect crystal, for its lattice, in the DFT code (2 atoms): 5 s on 16 vCPUs (AMD EPYC).", "PBEsol single point, with a search for lower electronic states, in the DFT code, 6 runs (128 to 176 atoms): 16 to 32 s each on one H200.", "RPBE stresses of the perfect crystal, for its lattice, in the DFT code (2 atoms): 5 s on 16 vCPUs (AMD EPYC).", "RPBE single point, with a search for lower electronic states, in the DFT code, 4 runs (128 to 176 atoms): 16 to 68 s each on one H200.", "RPBE single point, with a search for lower electronic states, in the DFT code, 2 runs (128 to 176 atoms): 21 to 40 s each on one H100.", "r²SCAN single point, with a search for lower electronic states, in the DFT code (176 atoms): 101 s on one H100.", "r²SCAN relaxation, 3 runs (176 atoms): 25 to 55 s each on one H200.", "r²SCAN relaxation (176 atoms): 57 s on one H100."]}